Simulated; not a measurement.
{"formula": "SmCuSn", "space_group": "P6_3mc", "property": "plasma frequency and Fermi velocity", "method": {"name": "r²SCAN", "program": "Our DFT code and BoltzTraP2 26.3.1", "known_error": "In our tests on 28 metals, its plasma frequencies missed the measured ones by 13% in the median and were mostly too high, most of all in the magnets Fe and FeSn, at 1.7 and 2.6 times the measured."}, "notes": ["BoltzTraP2 interpolated the bands from 308 irreducible k-points. The sums over the Fermi surface are at 300 K, without spin–orbit coupling. The plasma frequency is Drude's, unscreened. All electrons are taken to have one mean free path λ, which isn't calculated. Correlations that make electrons heavier are left out.", "The remaining notes are on the crystal's structure and ground state.", "Sm is calculated as trivalent, with its 4f electrons held in the core, so their moment and levels are left out. Its PAW file is pslibrary's, regenerated with an added f projector that was set by agreement with VASP.", "The ground state's values with spin–orbit coupling are our DFT code's without it, plus the changes that VASP finds in r²SCAN, since our DFT code can't add it with our PAW files that hold 4f electrons in the core."], "values": {"plasma_frequency_eV": 1.82, "rms_fermi_velocity_1e5_m_per_s": 4.75, "resistivity_times_mean_free_path_1e-16_ohm_m2": 82.2, "lowest_plasma_frequency_eV": 1.18, "highest_plasma_frequency_eV": 2.07, "resistivity_times_mean_free_path_along_best_axis_1e-16_ohm_m2": 66.9, "resistivity_times_mean_free_path_along_worst_axis_1e-16_ohm_m2": 152}, "structure": {"cell": {"a": 4.553, "c": 7.491}, "sites": [["Sm", "2a", 0, 0, 0], ["Cu", "2b", "1/3", "2/3", 0.1835], ["Sn", "2b", "1/3", "2/3", 0.7686]], "relaxed_in": "r²SCAN", "starting_structure": "a calculated one from the Materials Project"}, "ground_state": {"method": "r²SCAN", "program": "our DFT code", "energy_above_hull_meV_per_atom": 12, "magnetic_order_without_4f_moments": "none"}, "notes_on_the_results": {"notes": ["The plasma frequency is 2.07 eV in the ab plane and 1.18 along c, with a root mean square of 1.82. On their own k-mesh, these sums have 0.13 states per eV and atom at the Fermi level.", "The resistivity times λ is 66.9 × 10⁻¹⁶ Ω m² in the ab plane and 152 along c, with a harmonic mean of 82.2.", "The remaining notes are on the crystal's structure and ground state.", "The crystal lies 12 meV per atom above another structure of this formula, one built by analogy with a form of SmAuSn, in space group F-43m."]}, "run_times": {"this_property": ["Our DFT code, r²SCAN single point with band energies, 2 runs (6 atoms, 486 k-points): 19 s (bands at 56 k-points) and 26 s (bands at 135 k-points) on 4 vCPUs (AMD EPYC).", "Our DFT code, r²SCAN single point with band energies, 3 runs (6 atoms, 486 k-points): from 10 s to 14 s (both of those: bands at 320 k-points) on 16 vCPUs (AMD EPYC), summing to 36 s.", "BoltzTraP2, band interpolation and Boltzmann transport, 3 runs (6 atoms, 4 bands): from 3 s (308 irreducible k-points) to 5 s (135 irreducible k-points) on 4 vCPUs (AMD EPYC), summing to 12 s.", "Together these used 13 vCPU-minutes."]}}